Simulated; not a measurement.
{"formula": "BaSrCa2Te4", "space_group": "P2/m", "property": "lattice thermal conductivity", "of": {"temperature_K": 300}, "method": {"name": "the phonons' Boltzmann equation with three-phonon, four-phonon and isotope scattering, and wave-like tunnelling between branches, on forces from r²SCAN+rVV10", "program": "The DFT code, phono3py 4.13 and FourPhonon 1.3, with our own scripts for the force constants", "known_error": "In our test of r²SCAN near 300 K on 44 crystals that are bonded in three dimensions, it lay typically 13% above single crystals' measured values and 50% above polycrystals', and one in ten was off by a factor of 2."}, "notes": ["Ba and Sr are ordered here on sites with like surroundings, over which a real sample may mix them at random. The conductivity is the ordered model's. Scattering by disorder is left out, so the disordered alloy's may be several times lower, above all where it mixes unlike masses.", "The conductivity is a mean over directions, for the perfect lattice as it is at 0 K, whether or not that survives to this temperature.", "The force constants were fitted to the forces in 178 randomly displaced supercells, with Born charges found by perturbation theory with r²SCAN.", "The strongest bonds set the cubic forces' share, which says little of a loosely held atom.", "The carriers' medians are weighted by the heat that each mode carries, and that of the free path needn't be the product of the other two. These medians follow whichever modes still carry the heat, so more scattering can raise them.", "Branches are counted from the lowest at each wavevector.", "The phonons' mesh has 1,377 wavevectors, and a listed mode's share of the heat is that of all its equivalent wavevectors together. The modes nearest Γ also stand for the longer waves that the mesh misses, so their shares, and those of the lowest frequencies, depend on the mesh.", "Tunnelling between branches is in the conductivity, and is left out of the shares of the heat and of the medians.", "An element's sites are numbered in the order in which the structure lists them.", "Wavevectors q are in the reciprocal axes of the conventional cell.", "The values leave out spin–orbit coupling.", "The remaining notes are on the crystal's structure and ground state.", "The gap in r²SCAN+rVV10 is typically 20 to 30% too narrow, by our tests.", "With spin–orbit coupling a gap in r²SCAN+rVV10 is usually too narrow, so it needn't be nearer the real one than the gap without."], "structure": {"cell": {"a": 8.077, "b": 4.66, "c": 8.091, "beta": 109.4}, "sites": [["Ba", "1a", 0, 0, 0], ["Sr", "1e", 0.5, 0.5, 0], ["Ca", "1f", 0, 0.5, 0.5], ["Ca", "1g", 0.5, 0, 0.5], ["Te", "2m", 0.2503, 0, 0.7331], ["Te", "2n", 0.2632, 0.5, 0.2716]], "relaxed_in": "r²SCAN+rVV10", "starting_structure": "a calculated one from the Alexandria database"}, "values": {"conductivity_W_per_m_K": 4.8, "conductivity_by_axis_W_per_m_K": {"a": 4.7, "b": 4.9, "c": 4.9}, "isotopically_pure_conductivity_W_per_m_K": 4.9, "conductivity_in_100_nm_grains_W_per_m_K": 3.0, "conductivity_by_axis_within_one_100_nm_grain_W_per_m_K": {"a": 3.0, "b": 3.1, "c": 3.0}, "frequency_below_which_heat_is_carried_in_100_nm_grains_cm-1": {"50%": 54, "90%": 96}, "percent_of_heat_by_the_lowest_three_branches_in_100_nm_grains": 55, "lattice_thermal_diffusivity_mm2_per_s": 4.3, "isochoric_heat_capacity_MJ_per_m3_K": 1.13, "heat_carriers": {"median_free_path_nm": 34, "median_speed_km_per_s": 1.8, "median_lifetime_ps": 17, "percent_of_heat_capacity_that_carries_half_the_heat": 3.0}, "frequency_below_which_heat_is_carried_cm-1": {"50%": 44, "90%": 89}, "percent_of_heat_by_frequency_cm-1": {"0 to 10": 2, "10 to 20": 20, "20 to 30": 11, "30 to 40": 12, "40 to 50": 14, "50 to 60": 14, "60 to 70": 7, "70 to 80": 5, "80 to 90": 5, "90 to 100": 5, "over 100": 5}, "percent_of_heat_by_branch": {"1": 35, "2": 18, "3": 16, "4": 6, "5": 4, "6": 2, "7 to 24": 19}, "modes_that_carry_the_most_heat": [{"branch": 1, "at": "q = (0, 1/17, 1/9)", "equivalent_wavevectors": 4, "frequency_cm-1": 12, "speed_km_per_s": 1.8, "lifetime_ps": 570, "percent_of_heat": 2.6}, {"branch": 1, "at": "q = (1/9, 1/17, 0)", "equivalent_wavevectors": 4, "frequency_cm-1": 12, "speed_km_per_s": 1.8, "lifetime_ps": 550, "percent_of_heat": 2.5}, {"branch": 1, "at": "q = (0, 1/17, 0)", "equivalent_wavevectors": 2, "frequency_cm-1": 8, "speed_km_per_s": 1.8, "lifetime_ps": 1000, "percent_of_heat": 2.5}, {"branch": 2, "at": "q = (1/9, 0, −1/9)", "equivalent_wavevectors": 2, "frequency_cm-1": 10, "speed_km_per_s": 1.8, "lifetime_ps": 750, "percent_of_heat": 2.1}, {"branch": 3, "at": "q = (0, 0, 1/9)", "equivalent_wavevectors": 2, "frequency_cm-1": 17, "speed_km_per_s": 3.6, "lifetime_ps": 170, "percent_of_heat": 1.8}, {"branch": 1, "at": "q = (1/9, 0, −1/9)", "equivalent_wavevectors": 2, "frequency_cm-1": 10, "speed_km_per_s": 1.8, "lifetime_ps": 640, "percent_of_heat": 1.8}, {"branch": 3, "at": "q = (1/9, 0, 0)", "equivalent_wavevectors": 2, "frequency_cm-1": 17, "speed_km_per_s": 3.5, "lifetime_ps": 150, "percent_of_heat": 1.6}, {"branch": 1, "at": "q = (1/9, 1/17, 1/9)", "equivalent_wavevectors": 4, "frequency_cm-1": 16, "speed_km_per_s": 1.7, "lifetime_ps": 330, "percent_of_heat": 1.2}], "heat_capacity_weighted_anharmonic_linewidth_percent_of_frequency": 1.3, "cubic_forces_at_classical_thermal_displacements_percent_of_harmonic": 20, "four_phonon_percent_of_heat_carrying_phonons_scattering": 10, "tunnelling_percent_of_conductivity": 3}, "ground_state": {"method": "r²SCAN+rVV10", "program": "dft", "energy_above_hull_meV_per_atom": 22, "magnetic_order": "none"}, "notes_on_the_results": {"notes": ["The conductivity would be 12% higher without four-phonon scattering, and 1% lower in the relaxation-time approximation.", "Our own correction for the longest sound waves, which phono3py's mesh samples poorly, gives 8% of the conductivity.", "The grains' walls are taken to scatter every phonon. The conductivity in grains includes 0.13 W/(m K) of tunnelling, which was calculated again with the walls' scattering added to the modes' widths. The values by axis within one grain include tunnelling.", "By the fitted force constants, the lowest optical mode at Γ is 50 cm⁻¹, with 61% of its kinetic energy on Te (37% on Te1 and 24% on Te2), 20% on Ba and 12% on Sr; and the lowest mode of the waves that double the cell, at q = (1/2, 0, 1/2), is 36 cm⁻¹, moving the atoms mostly along b, with 57% of its kinetic energy on Te (56% on Te2) and 36% on Ba. Under 40 cm⁻¹ the fit can be off by tens of cm⁻¹, and can hide a weak instability. A mode can be low because its atoms are heavy, so these shares needn't show which atom is held most loosely.", "A separate calculation of its harmonic spectrum, by frozen waves, found no imaginary mode at its own wavevectors."]}, "run_times": {"this_property": ["Drawing of randomly displaced supercells: 1 s on 4 vCPUs (AMD EPYC).", "r²SCAN+rVV10 single point, 118 runs: from 5 s (40 atoms, 4 k-points) to 24 s (40 atoms, 8 k-points) on 16 vCPUs, summing to 26 min.", "r²SCAN+rVV10 single point, 64 runs: from 13 s (24 atoms, 8 k-points) to 27 s (24 atoms, 2×2×2 k-mesh) on 4 vCPUs (AMD EPYC), summing to 23 min.", "r²SCAN DFPT permittivity and Born charges with their ground state (8 atoms, 54 k-points, further k-points of its own for the field's response): 69 s on 16 vCPUs (Intel Xeon).", "phono3py and FourPhonon, phonon Boltzmann transport with three-phonon scattering and randomly sampled four-phonon processes, after a fit of force constants to given forces (8 atoms, 1,377 three-phonon q-points): 19 min on 16 vCPUs (AMD EPYC).", "Together these used 14 vCPU-hours."]}}